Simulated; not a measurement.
{"material": "amorphous SiO₂/largely crystalline HfO₂ with an oxide layer of 50% Ba and 50% Po", "family": "dipole layers between amorphous silica and largely crystalline hafnia", "design": {"dopant": "Ba", "codopant": "Po", "share": 50}, "added_cations_1e14_per_cm2": {"Ba": 3.63, "Po": 3.63}, "method": "Learned potentials made this structure. NEP89 quenched the two films, and PET-MAD relaxed them, and then, with every mass set to 25 u, melted the middle of the stack at 5000 K, held it at 3200 K for 4.5 ps, cooled it to 1400 K in 9 ps and then to 100 K, and relaxed it. r²SCAN at 500 eV (PAW, Γ point, dipole correction) then relaxed it for up to 12 steps, towards 0.12 eV/Å. Atoms tagged 0 stayed where the potentials put them, and those tagged 2 moved as one body. The undoped stacks' and crystalline oxides' values were calculated beforehand in the DFT code, with the same PAW files. A threshold shift is the vacuum step of a blank, which is the same stack with a layer of HfO₂, less this stack's.", "check_against_measurements": "This method missed its check: for six elements, differences between mean shifts were 0.32 V off, where 0.25 was allowed and predicting no change gives 0.44. That supports a large change's direction, and not its size. The other quantities are unchecked. No measured shift was compared for Ba. No measured shift was compared for Po.", "limits": "There is no silicon channel, gate metal or fixed charge, and the layer was put at the interface by hand. The potentials have no explicit long-range electrostatics. PET-MAD's energies favour large dipoles more than r²SCAN's do, so it probably exaggerates differences between layers. The slab's free faces can set its gap. The melt's height is fixed by an assumed volume for each oxide, which the added thickness mostly repeats.", "note": "This is one small glass. Its step scatters from glass to glass by 0.6 to 1.2 V, depending on the layer, so only the mean of many is a prediction. A state's shares are as the DFT code divides it among the atoms, and another division would give other shares.", "zero_of_the_shifts": "The blank only adds HfO₂ to HfO₂, which should shift nothing, yet its vacuum step lies 0.26 ± 0.05 V from that of the stack with no layer, for an unknown cause. So the zero of these shifts is unsure by about that much, and those from the blank were mostly more negative than the measured ones.", "threshold_shift_of_all_cells_V": {"mean": -1.152, "standard_error": 0.073, "cells": 127, "mean_from_the_stack_with_no_layer": -0.888}, "r2SCAN": {"vacuum_step_hafnia_less_silica_eV": -0.42, "slab_gap_eV": 3.281, "highest_filled_state_shares": {"O": 0.85, "Si": 0.0, "Hf": 0.03, "Ba": 0.01, "Po": 0.1}, "lowest_empty_state_shares": {"O": 0.5, "Si": 0.02, "Hf": 0.01, "Ba": 0.02, "Po": 0.46}, "threshold_shift_V": -1.402, "largest_force_left_eV_per_angstrom": 0.066, "dopants": {"Ba": {"effective_coordination_number": 5.81, "oxygen_bond_angstrom": 2.764, "share_of_its_oxygens_on_Si": 0.3, "share_of_its_oxygens_on_Hf": 0.55}, "Po": {"effective_coordination_number": 3.94, "oxygen_bond_angstrom": 2.121, "share_of_its_oxygens_on_Si": 0.28, "share_of_its_oxygens_on_Hf": 0.56}}, "Si_O_Si_bridges": 46, "oxygens_on_one_Si": 5, "O_O_bonds": 0}, "structure_from_the_learned_potentials": {"cell_angstrom": [10.5, 10.5, 30.0], "elements": "O O Si O O O O O O Si Si Si Si O O Si O Si O O O Si Si O O Si O O Si O O O O Si O Si Si O O Si O O O O O O O O Si O O O Si O O O O Si Si Si Si O Si Si O O O O O Si O O Hf O O Hf O Hf Hf O O O Hf Hf O O Hf O Hf O Hf O O O Hf O Hf O O O O O Hf O O O O O O O O O O O O O O O O Hf O O Hf Hf O O O Hf O O Hf Hf O O O Hf O O Hf Hf O Hf Hf Hf Ba Po O O Ba Ba Ba O O O O Po Po O O O Po O O O", "tags": "11001001010010001110111011101010100111100110100101100101011000010011101021212121212121112222221211111221222211121111211111121122221122221221212211111111111111111111", "positions_angstrom": [[2.257, 5.675, 11.91], [4.426, 8.544, 10.067], [0.344, 5.976, 6.386], [9.718, 9.804, 5.575], [4.448, 1.875, 10.183], [4.152, 6.838, 8.073], [7.251, 0.693, 5.459], [9.634, 7.199, 10.77], [0.529, 8.757, 7.694], [6.925, 9.989, 11.528], [0.458, 9.596, 9.066], [3.5, 6.407, 6.646], [3.829, 5.364, 11.97], [6.832, 5.11, 6.936], [0.654, 3.058, 8.118], [5.507, 4.121, 6.805], [6.914, 10.241, 9.945], [9.689, 8.646, 11.584], [7.898, 5.677, 9.327], [6.113, 8.684, 8.079], [1.985, 2.516, 10.235], [5.13, 3.326, 9.883], [8.61, 5.949, 10.783], [4.323, 5.068, 6.19], [0.614, 9.344, 12.232], [2.016, 9.404, 11.432], [4.119, 4.757, 13.468], [5.189, 3.599, 8.313], [0.68, 2.086, 9.394], [5.562, 2.706, 5.933], [8.394, 2.774, 12.446], [8.28, 10.356, 7.663], [6.618, 0.922, 12.171], [6.818, 10.139, 8.346], [4.544, 0.043, 5.543], [3.132, 1.817, 11.116], [4.386, 3.168, 13.654], [5.753, 9.062, 12.179], [9.749, 9.5, 10.111], [5.759, 1.071, 6.096], [3.595, 9.379, 7.694], [4.806, 6.64, 11.891], [6.585, 3.188, 10.619], [9.48, 6.137, 7.316], [3.45, 2.466, 12.548], [8.721, 3.647, 7.667], [3.735, 7.748, 5.684], [1.759, 9.027, 9.895], [0.486, 8.895, 6.06], [10.004, 2.166, 10.512], [9.619, 4.67, 10.998], [1.92, 6.02, 6.864], [4.563, 8.34, 8.498], [0.297, 3.386, 12.942], [1.916, 9.595, 5.615], [4.284, 4.43, 10.715], [0.292, 7.362, 5.49], [4.535, 8.179, 11.621], [6.862, 2.495, 12.05], [8.717, 0.44, 6.191], [3.476, 9.358, 6.065], [0.119, 4.393, 5.908], [10.071, 3.192, 6.902], [9.758, 3.229, 11.693], [9.642, 1.796, 6.19], [0.574, 0.648, 8.69], [3.078, 8.504, 12.268], [2.658, 0.36, 11.511], [5.993, 3.029, 13.312], [8.234, 5.179, 7.804], [8.277, 9.344, 12.094], [5.866, 0.78, 7.692], [6.616, 5.894, 23.014], [10.016, 3.22, 20.102], [4.867, 7.008, 22.723], [6.646, 6.968, 19.228], [6.614, 4.522, 24.486], [4.872, 4.259, 20.383], [1.368, 3.231, 24.114], [4.86, 5.674, 18.902], [3.118, 4.522, 24.485], [10.159, 8.53, 19.908], [8.367, 8.481, 24.11], [3.118, 1.661, 19.358], [1.369, 9.736, 22.527], [9.018, 8.154, 15.803], [8.441, 4.499, 20.411], [8.136, 0.458, 18.686], [3.116, 5.894, 23.012], [3.116, 9.772, 24.486], [10.117, 0.648, 23.01], [10.117, 4.524, 24.487], [3.117, 2.081, 24.541], [6.617, 7.331, 24.539], [1.188, 9.638, 20.416], [1.368, 4.486, 22.53], [8.302, 9.733, 16.784], [8.083, 5.6, 18.803], [3.181, 5.649, 20.908], [9.663, 3.386, 17.308], [3.199, 0.417, 20.954], [8.365, 4.486, 22.531], [8.367, 3.23, 24.114], [10.158, 5.567, 20.929], [10.117, 2.083, 24.538], [3.116, 7.33, 24.536], [4.867, 1.759, 22.724], [10.117, 7.334, 24.538], [3.784, 9.832, 15.532], [1.653, 5.595, 18.835], [7.926, 8.388, 18.437], [8.365, 9.736, 22.526], [5.312, 6.865, 15.979], [1.676, 0.246, 18.819], [6.685, 8.372, 20.684], [6.167, 9.694, 16.761], [8.366, 7.01, 22.722], [2.927, 8.447, 20.406], [6.58, 5.651, 20.901], [6.364, 1.599, 18.914], [2.746, 7.584, 17.326], [6.834, 3.176, 20.105], [4.519, 8.395, 16.743], [6.616, 0.645, 23.013], [10.064, 0.371, 20.898], [4.671, 2.913, 18.806], [10.116, 9.774, 24.48], [1.368, 8.481, 24.11], [4.866, 9.732, 22.529], [1.368, 1.762, 22.723], [8.417, 9.562, 20.239], [1.332, 4.344, 20.359], [4.868, 4.484, 22.528], [6.618, 2.081, 24.54], [6.617, 9.772, 24.485], [4.867, 8.478, 24.112], [1.474, 5.568, 15.061], [8.366, 1.762, 22.722], [3.116, 0.645, 23.014], [3.16, 6.884, 19.212], [1.366, 7.011, 22.721], [4.884, 9.546, 20.428], [10.116, 5.896, 23.014], [4.868, 3.23, 24.112], [3.696, 4.868, 16.422], [0.624, 5.527, 13.286], [9.0, 5.447, 14.661], [4.717, 0.369, 18.871], [10.093, 6.128, 17.286], [1.198, 9.425, 15.164], [8.719, 2.669, 15.146], [4.943, 8.17, 18.801], [6.448, 1.919, 16.879], [7.682, 0.246, 15.05], [6.506, 0.424, 20.77], [8.011, 7.098, 14.044], [10.317, 1.856, 18.42], [4.123, 2.661, 15.128], [7.638, 6.103, 12.053], [9.988, 0.361, 16.544], [5.647, 0.683, 15.4], [1.64, 2.908, 18.624], [3.064, 3.161, 20.735], [9.748, 7.75, 13.21]]}, "structure_after_r2SCAN": {"cell_angstrom": [10.5, 10.5, 30.0], "elements": "O O Si O O O O O O Si Si Si Si O O Si O Si O O O Si Si O O Si O O Si O O O O Si O Si Si O O Si O O O O O O O O Si O O O Si O O O O Si Si Si Si O Si Si O O O O O Si O O Hf O O Hf O Hf Hf O O O Hf Hf O O Hf O Hf O Hf O O O Hf O Hf O O O O O Hf O O O O O O O O O O O O O O O O Hf O O Hf Hf O O O Hf O O Hf Hf O O O Hf O O Hf Hf O Hf Hf Hf Ba Po O O Ba Ba Ba O O O O Po Po O O O Po O O O", "tags": "11001001010010001110111011101010100111100110100101100101011000010011101021212121212121112222221211111221222211121111211111121122221122221221212211111111111111111111", "positions_angstrom": [[2.244, 5.695, 11.849], [4.423, 8.538, 10.065], [0.344, 5.976, 6.386], [9.718, 9.804, 5.575], [4.462, 1.85, 10.168], [4.152, 6.838, 8.073], [7.251, 0.693, 5.459], [9.661, 7.169, 10.758], [0.529, 8.757, 7.694], [6.917, 9.984, 11.528], [0.458, 9.596, 9.066], [3.5, 6.407, 6.646], [3.807, 5.366, 11.946], [6.832, 5.11, 6.936], [0.654, 3.058, 8.118], [5.507, 4.121, 6.805], [6.9, 10.244, 9.946], [9.682, 8.621, 11.566], [7.883, 5.69, 9.308], [6.113, 8.684, 8.079], [2.014, 2.526, 10.212], [5.136, 3.308, 9.876], [8.62, 5.93, 10.75], [4.323, 5.068, 6.19], [0.593, 9.32, 12.219], [1.997, 9.393, 11.431], [4.061, 4.733, 13.441], [5.189, 3.599, 8.313], [0.703, 2.084, 9.388], [5.562, 2.706, 5.933], [8.417, 2.797, 12.403], [8.28, 10.356, 7.663], [6.664, 0.929, 12.176], [6.818, 10.139, 8.346], [4.544, 0.043, 5.543], [3.141, 1.798, 11.097], [4.409, 3.159, 13.619], [5.722, 9.087, 12.184], [9.736, 9.477, 10.092], [5.759, 1.071, 6.096], [3.595, 9.379, 7.694], [4.8, 6.639, 11.897], [6.611, 3.158, 10.562], [9.48, 6.137, 7.316], [3.48, 2.417, 12.534], [8.721, 3.647, 7.667], [3.735, 7.748, 5.684], [1.747, 9.004, 9.893], [0.486, 8.895, 6.06], [10.036, 2.139, 10.514], [9.629, 4.647, 10.919], [1.92, 6.02, 6.864], [4.563, 8.34, 8.498], [0.338, 3.41, 12.896], [1.916, 9.595, 5.615], [4.301, 4.41, 10.72], [0.292, 7.362, 5.49], [4.522, 8.177, 11.62], [6.889, 2.503, 12.007], [8.717, 0.44, 6.191], [3.476, 9.358, 6.065], [0.119, 4.393, 5.908], [10.071, 3.192, 6.902], [9.791, 3.234, 11.665], [9.642, 1.796, 6.19], [0.574, 0.648, 8.69], [3.065, 8.5, 12.262], [2.628, 0.351, 11.472], [6.008, 3.076, 13.235], [8.234, 5.179, 7.804], [8.252, 9.281, 12.063], [5.866, 0.78, 7.692], [6.495, 5.761, 22.921], [9.875, 3.092, 19.96], [4.746, 6.875, 22.63], [6.537, 6.828, 19.145], [6.494, 4.388, 24.393], [4.761, 4.124, 20.294], [1.247, 3.098, 24.021], [4.738, 5.532, 18.81], [2.997, 4.388, 24.392], [10.062, 8.397, 19.823], [8.246, 8.348, 24.017], [3.011, 1.535, 19.272], [1.248, 9.603, 22.434], [8.91, 7.977, 15.758], [8.32, 4.355, 20.337], [8.052, 0.329, 18.608], [2.995, 5.761, 22.918], [2.995, 9.638, 24.393], [9.996, 0.515, 22.917], [9.996, 4.391, 24.394], [2.996, 1.948, 24.448], [6.496, 7.197, 24.446], [1.08, 9.517, 20.33], [1.247, 4.352, 22.437], [8.203, 9.589, 16.728], [7.941, 5.425, 18.701], [3.055, 5.521, 20.806], [9.689, 3.207, 17.115], [3.073, 0.284, 20.856], [8.244, 4.353, 22.438], [8.246, 3.097, 24.021], [10.043, 5.431, 20.817], [9.996, 1.949, 24.445], [2.995, 7.197, 24.444], [4.746, 1.626, 22.63], [9.996, 7.2, 24.445], [3.737, 9.698, 15.45], [1.544, 5.462, 18.728], [7.838, 8.239, 18.362], [8.244, 9.602, 22.433], [5.275, 6.74, 15.966], [1.548, 0.118, 18.712], [6.578, 8.242, 20.597], [6.078, 9.583, 16.74], [8.245, 6.877, 22.629], [2.809, 8.319, 20.307], [6.459, 5.524, 20.805], [6.259, 1.458, 18.845], [2.658, 7.484, 17.229], [6.715, 3.036, 20.033], [4.455, 8.275, 16.686], [6.495, 0.512, 22.92], [9.952, 0.25, 20.789], [4.573, 2.769, 18.718], [9.995, 9.641, 24.387], [1.247, 8.348, 24.017], [4.745, 9.599, 22.436], [1.247, 1.629, 22.63], [8.32, 9.427, 20.167], [1.211, 4.209, 20.263], [4.747, 4.35, 22.435], [6.497, 1.947, 24.446], [6.496, 9.638, 24.392], [4.746, 8.345, 24.019], [1.441, 5.779, 14.929], [8.246, 1.628, 22.629], [2.995, 0.512, 22.921], [3.048, 6.75, 19.132], [1.245, 6.877, 22.628], [4.77, 9.414, 20.346], [9.995, 5.763, 22.921], [4.747, 3.096, 24.019], [3.56, 4.785, 16.37], [0.583, 5.567, 13.188], [8.991, 5.351, 14.541], [4.608, 0.223, 18.772], [9.953, 5.939, 17.245], [1.139, 9.089, 15.285], [8.65, 2.482, 15.062], [4.835, 8.03, 18.737], [6.42, 1.768, 16.802], [7.574, 0.029, 14.948], [6.388, 0.295, 20.672], [8.005, 7.006, 14.007], [10.22, 1.691, 18.319], [4.181, 2.639, 15.089], [7.647, 6.07, 12.015], [9.895, 0.174, 16.492], [5.58, 0.542, 15.36], [1.534, 2.766, 18.552], [2.96, 3.027, 20.653], [9.735, 7.706, 13.197]]}, "run_times": ["melt and quench of 2 cells with the learned potential PET-MAD, 64 runs (164 atoms): 2,503 to 6,316 s each on 4 vCPUs (AMD EPYC, Intel Xeon).", "r²SCAN relaxation, 127 runs (164 atoms): 469 to 2,619 s each on 16 vCPUs (AMD EPYC, Intel Xeon).", "HSE06 single point, 4 runs (164 atoms): 750 to 1,124 s each on 16 vCPUs (AMD EPYC, Intel Xeon)."]}